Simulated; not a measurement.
{"formula": "Pd2AlSn4", "space_group": "R-3m", "property": "relaxed structure and formation energy", "method": {"name": "r²SCAN", "program": "dft", "known_error": "On alloys and other crystals with few anions or none in our tests, it missed measured formation enthalpies by 0.05 eV per atom and volumes by 1.5% on average. Its competing phases and elements may have used any of our builds. Put on one zero, their energies agreed within 0.13 meV per atom in nine of ten, but about one magnetic run in fifty ended in another state."}, "notes": ["A learned potential took the relaxation's first steps, and DFT finished it. No distortion of lower symmetry was looked for, except any that an order of spins or orbitals brings, so the crystal may be unstable against one.", "The values with spin–orbit coupling rest on a further run, with no atom moved. All the others leave it out.", "The hull is built from a list of measured and predicted phases of these elements, in the same method. Most of those were relaxed by a learned potential and then loosely by DFT, which in a few left the potential's cell as it was.", "In our tests the cohesive energies of 22 transition metals missed by 0.4 eV per atom on average, and a compound carries its elements' errors in proportion.", "The states at the Fermi level are averaged over about 0.1 eV.", "A label such as Sn1 counts that element's sites, in the structure's order.", "The formation energy is relative to fcc Pd (ferromagnetic in r²SCAN, unlike the real metal; the moments lower that metal by about 10 meV per Pd atom), fcc Al and grey Sn.", "Our list of phases has no other structure of this formula, so none was compared.", "r²SCAN puts grey tin, the reference for Sn, about 0.1 eV per atom too far below white tin, the metal (against the real difference in Mehl et al., arXiv:2010.07168). So a metal's formation energy can be about 0.1 eV too high for each Sn atom, as our fit to measured intermetallics also finds, with a wide scatter. That changes its energy above the hull only where elemental Sn is a competing phase."], "values": {"formation_energy_eV_per_atom": -0.309, "energy_above_hull_meV_per_atom": 100, "cohesive_energy_eV_per_atom": 3.86, "band_gap_eV": 0.0, "states_at_fermi_level_per_eV_per_atom": 0.36, "unenhanced_sommerfeld_coefficient_mJ_per_K2_per_mol_of_atoms": 0.85, "density_g_per_cm3": 7.72, "volume_Å3_per_atom": 21.97, "magnetic_order": "none", "formation_energy_with_spin_orbit_eV_per_atom": -0.305, "band_gap_with_spin_orbit_eV": 0.0, "states_at_fermi_level_with_spin_orbit_per_eV_per_atom": 0.36, "dimensions_of_bonding": 3, "is_polar": false, "nearest_neighbours_Å": {"Pd–Al": 2.53, "Pd–Sn": 2.76}, "neighbours": {"Pd": "1 Al at 2.53 Å and 7 Sn (3 at 2.76, 1 at 2.82 and 3 at 2.83 Å)", "Al": "2 Pd at 2.53 Å (180° apart) and 6 Sn at 2.94 Å", "Sn1": "4 Pd (3 at 2.76 and 1 at 2.82 Å) and 6 Sn (3 at 3.19 and 3 at 3.33 Å)", "Sn2": "3 Pd at 2.83 Å, 3 Al at 2.94 Å and 3 Sn at 3.33 Å"}, "lowest_mixture_of_other_formulas": [{"formula": "PdSn2", "space_group": "Fm-3m", "share_of_atoms": 0.429, "formation_energy_eV_per_atom": -0.338, "structure_is_by_analogy": true}, {"formula": "PdAl", "space_group": "P2_13", "share_of_atoms": 0.286, "formation_energy_eV_per_atom": -0.926, "structure_is_from": "the Materials Project"}, {"formula": "Sn", "share_of_atoms": 0.286}], "energy_above_that_mixture_meV_per_atom": 100}, "structure": {"cell": {"a": 4.483, "c": 26.512}, "sites": [["Pd", "6c", 0, 0, 0.0954], ["Al", "3a", 0, 0, 0], ["Sn", "6c", 0, 0, 0.202], ["Sn", "6c", 0, 0, 0.3855]], "relaxed_in": "r²SCAN", "before_relaxation": {"source": "a calculated one from the Alexandria database", "space_group": "R-3m", "cell": {"a": 4.529, "c": 26.655}, "sites": [["Pd", "6c", 0, 0, 0.0953], ["Al", "3a", 0, 0, 0], ["Sn", "6c", 0, 0, 0.2024], ["Sn", "6c", 0, 0, 0.3849]]}}, "notes_on_the_results": {"notes": ["The PdSn₂ in the mixture lies 7 meV per atom below a measured form, which is in space group I4_1/acd (COD 1536200).", "No moments survive from a start with parallel spins."]}, "run_times": {"relaxation_and_ground_state": ["The learned potential PET-MAD, first guess at the structure, which DFT may not use (7 atoms): 17 s on 4 vCPUs (AMD EPYC).", "r²SCAN single point, 4 runs (7 atoms): from 6 s (256 k-points, light settings) to 11 s (722 k-points) on 4 vCPUs (AMD EPYC), summing to 34 s.", "r²SCAN relaxation, 2 runs (7 atoms): 7 s (338 k-points, 5 steps) and 12 s (722 k-points, 4 steps) on 16 vCPUs (AMD EPYC).", "r²SCAN single point with band energies (7 atoms, 338 k-points, bands at 156 k-points): 24 s on 4 vCPUs (Intel Xeon).", "r²SCAN single point with density of states (7 atoms, 196 k-points, 1,568-point k-mesh for the density of states): 13 s on 4 vCPUs (Intel Xeon).", "r²SCAN+SOC single point with density of states (7 atoms, 196 k-points, 1,568-point k-mesh for the density of states): 15 s on 16 vCPUs (AMD EPYC).", "Together these used 15 vCPU-minutes."]}}